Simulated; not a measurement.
{"formula": "La6Ge2RuS14", "space_group": "P3", "property": "relaxed structure and formation energy", "method": {"name": "r²SCAN", "program": "dft", "known_error": "On compounds other than oxides and halides in our tests, it missed measured formation enthalpies by 0.06 eV per atom and volumes by 1.6% on average. Its competing phases and elements may have used any of our builds. Put on one zero, their energies agreed within 0.13 meV per atom in nine of ten, but about one magnetic run in fifty ended in another state."}, "notes": ["A learned potential took the relaxation's first steps, and DFT finished it. No distortion of lower symmetry was looked for, except any that an order of spins or orbitals brings, so the crystal may be unstable against one.", "The hull is built from a list of measured and predicted phases of these elements, in the same method. Most of those were relaxed by a learned potential and then loosely by DFT, which in a few left the potential's cell as it was.", "In our tests the cohesive energies of 22 transition metals missed by 0.4 eV per atom on average, and a compound carries its elements' errors in proportion.", "A label such as La1 counts that element's sites, in the structure's order.", "Our list of phases has no other structure of this formula, so none was compared.", "The gap in r²SCAN is typically 20 to 30% too narrow, by our tests."], "structure": {"cell": {"a": 10.315, "c": 5.864}, "sites": [["La", "3d", 0.0202, 0.4605, 0], ["La", "3d", 0.3117, 0.2078, 0.4952], ["Ge", "1a", 0, 0, 0.9176], ["Ge", "1b", "1/3", "2/3", 0.4128], ["Ru", "1c", "2/3", "1/3", 0.265], ["S", "1a", 0, 0, 0.289], ["S", "1b", "1/3", "2/3", 0.7844], ["S", "3d", 0.0799, 0.2266, 0.7713], ["S", "3d", 0.1902, 0.7502, 0.2666], ["S", "3d", 0.432, 0.2476, 0.0355], ["S", "3d", 0.513, 0.098, 0.4875]], "relaxed_in": "r²SCAN", "before_relaxation": {"source": "a guess, made by putting other elements into another crystal's structure, and relaxing or resizing it with learned potentials", "space_group": "P3", "cell": {"a": 10.328, "c": 5.877}, "sites": [["La", "3d", 0.0209, 0.4598, 0], ["La", "3d", 0.3109, 0.2088, 0.4945], ["Ge", "1a", 0, 0, 0.9177], ["Ge", "1b", "1/3", "2/3", 0.415], ["Ru", "1c", "2/3", "1/3", 0.2595], ["S", "1a", 0, 0, 0.289], ["S", "1b", "1/3", "2/3", 0.7862], ["S", "3d", 0.0795, 0.2263, 0.7703], ["S", "3d", 0.1897, 0.7494, 0.267], ["S", "3d", 0.4328, 0.2488, 0.0316], ["S", "3d", 0.5135, 0.1001, 0.4846]]}}, "values": {"formation_energy_eV_per_atom": -1.84, "energy_above_hull_meV_per_atom": 0, "cohesive_energy_eV_per_atom": 5.27, "band_gap_eV": 1.49, "gap_is_direct": false, "least_direct_gap_eV": 1.54, "density_g_per_cm3": 4.7, "volume_Å3_per_atom": 23.49, "magnetic_order": "none", "dimensions_of_bonding": 3, "is_polar": true, "nearest_neighbours_Å": {"Ge–S": 2.18, "Ru–S": 2.5, "La–S": 2.81}, "neighbours": {"La1 and La2": "8 S at 2.81 to 3.35 Å", "Ge1 and Ge2": "4 S at 2.18 to 2.23 Å [GeS₄ tetrahedron, angles 106 to 113°]", "Ru": "6 S (3 at 2.50 and 3 at 2.51 Å) [RuS₆ octahedron, angles 85 to 95°]", "S1, S2, S3 and S4": "1 Ge at 2.18 to 2.23 Å and 3 La at 2.93 to 3.11 Å", "S5": "1 Ru at 2.51 Å and 4 La (3 at 2.81 to 2.91 and 1 at 3.35 Å)", "S6": "1 Ru at 2.50 Å and 4 La at 2.82 to 3.19 Å"}, "shortest_distances_of_other_pairs_Å": {"La–Ru": 3.49, "La–Ge": 3.73}, "lowest_mixture_of_other_formulas": [{"formula": "La2GeS5", "space_group": "P2_1/c", "share_of_atoms": 0.58, "formation_energy_eV_per_atom": -1.771, "structure_is_from": "the Materials Project"}, {"formula": "La2S3", "space_group": "Pnma", "share_of_atoms": 0.29, "formation_energy_eV_per_atom": -2.517, "structure_is_from": "the Materials Project"}, {"formula": "RuS2", "space_group": "Pa-3", "share_of_atoms": 0.087, "formation_energy_eV_per_atom": -0.703, "structure_is_from": "the Materials Project"}, {"formula": "GeRuS", "space_group": "Pmn2_1", "share_of_atoms": 0.043, "formation_energy_eV_per_atom": -0.503, "structure_is_from": "Alexandria"}], "energy_above_that_mixture_meV_per_atom": -1}, "notes_on_the_results": {"notes": ["Through its 8 S, each La shares faces with 2 La and 1 Ru, edges with 4 La and 1 Ge, and corners with 6 La, 2 Ge and 1 Ru. Through its 4 S, each Ge shares edges with 3 La, and corners with 6 La. Through its 6 S, Ru shares faces with 6 La, and corners with 6 La.", "The formation energy is relative to double hcp La, diamond Ge, hcp Ru and orthorhombic S₈.", "The relaxed crystal is itself among the listed phases, one built by analogy with a form of Ho₆MnGe₂S₁₄.", "No moments survive from a start with parallel spins.", "The band gap is indirect, from a point near k = (0.25, 0.33, 0.38) to M. The least direct gap lies at M. Here k is in the reciprocal axes of the conventional cell."]}, "run_times": {"relaxation_and_ground_state": ["The learned potential PET-MAD, first guess at the structure, which DFT may not use (23 atoms): 11 s on 4 vCPUs (Intel Xeon).", "r²SCAN single point (23 atoms, 24 k-points, spin-polarised): 47 s on 4 vCPUs (AMD EPYC).", "r²SCAN single point (23 atoms, 112 k-points): 17 s on 16 vCPUs (AMD EPYC).", "r²SCAN relaxation (23 atoms, 24 k-points, 5 steps): 14 s on 16 vCPUs (AMD EPYC).", "r²SCAN single point with band energies, 2 runs (23 atoms, 24 k-points): 23 s (bands at 33 k-points) and 31 s (bands at 63 k-points) on 16 vCPUs (AMD EPYC).", "Together these used 27 vCPU-minutes."]}}